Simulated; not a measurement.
{"formula": "CsRb2IrH6", "space_group": "Fm-3m", "property": "refractive index and optical absorption", "method": {"name": "r²SCAN with spin–orbit coupling, by independent particles, with the shift that would give HSE06's gap without the coupling, and without excitons, local fields or phonons", "program": "dft", "known_error": "In our tests it missed 15 measured gaps of compounds of Tl, Pb or Bi by 0.4 eV on average, mostly too low, and eight refractive indices were 4% too high."}, "notes": ["Each transition is smeared by 0.1 eV, which limits how well an onset is placed.", "If this gap lies between the filled and the empty d levels of Ir, excitations within that shell can absorb light far below it.", "The onsets share the error of HSE06's gap. In our tests on nine compounds of Pd, Pt or Ir without moments, none an oxide, fluoride or chloride, HSE06 missed the measured gap by 0.3 eV on average, either way.", "The remaining notes are on the crystal's structure and ground state.", "The gap in r²SCAN is typically 20 to 30% too narrow, by our tests.", "With spin–orbit coupling a gap in r²SCAN is usually too narrow, so it needn't be nearer the real one than the gap without."], "values": {"refractive_index_at_long_wavelengths": 1.85, "electronic_permittivity": 3.42, "refractive_index_at_589_nm": 1.9, "abbe_number": 25, "onset_of_direct_absorption_at_1_per_μm_eV": 4.39, "onset_above_band_gap_eV": 0.16, "onset_of_direct_absorption_at_10_per_μm_eV": 5.15, "direct_absorption_at_589_nm_per_μm": 0, "efficiency_of_an_ideal_solar_cell_0.5_μm_thick_by_direct_absorption_percent": 0.0}, "structure": {"cell": {"a": 8.871}, "sites": [["Cs", "4a", 0, 0, 0], ["Rb", "8c", 0.25, 0.25, 0.25], ["Ir", "4b", 0.5, 0.5, 0.5], ["H", "24e", 0.3117, 0, 0]], "relaxed_in": "r²SCAN", "starting_structure": "a calculated one from the Alexandria database"}, "ground_state": {"method": "r²SCAN", "program": "dft", "energy_above_hull_meV_per_atom": 16, "magnetic_order": "none"}, "notes_on_the_results": {"notes": ["Every transition is moved up by 0.83 eV, which without the coupling would make the least direct gap 4.61 eV, as in HSE06. The coupling narrows r²SCAN's least direct gap by 0.35 eV, to 3.44 eV, which the shift makes 4.26 eV. It narrows r²SCAN's band gap by 0.38 eV, and the same change turns the 4.61 eV in HSE06 into 4.23 eV.", "Up to 11 eV, the mean ε₂, smoothed by 0.1 eV, has a peak of 6.6 at 6.1 eV.", "Without the coupling, by the same functional and shift, absorption would reach 1 per μm at 4.79 eV, which is 0.18 eV above its band gap of 4.61 eV; the index at 589 nm would be 1.90; the Abbe number would be 25.3; a film's efficiency would be 0.0%."]}, "run_times": {"this_property": ["HSE06 single point with band energies (10 atoms, 3×3×3 k-mesh, bands at 3 k-points): 6 s on 16 vCPUs (Intel Xeon).", "r²SCAN+SOC single point with band energies (10 atoms, 4×4×4 k-mesh, with a search for the band edges over many further k-points): 6 s on 16 vCPUs (Intel Xeon).", "r²SCAN+SOC single point with independent-particle optics (10 atoms, 5×5×5 k-mesh, 30×30×30 k-mesh for the optics, 132 bands): 4.6 min on 16 vCPUs (Intel Xeon).", "r²SCAN single point with independent-particle optics (10 atoms, 5×5×5 k-mesh, 30×30×30 k-mesh for the optics, 66 bands): 33 s on 16 vCPUs (Intel Xeon).", "r²SCAN single point with independent-particle optics (10 atoms, 5×5×5 k-mesh, 66 bands, k·p interpolation between the k-points): 24 s on 4 vCPUs (Intel Xeon).", "Together these used 88 vCPU-minutes."]}}